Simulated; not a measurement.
{"formula": "K3AuO", "space_group": "Pm-3m", "property": "orbital make-up of the electronic states", "method": {"name": "r²SCAN+rVV10, with Löwdin's projections of the states", "program": "our DFT code", "known_error": "In our tests on 61 crystals, our DFT code and VASP agreed within 0.05 eV on a centre and 1 point on a share nine times in ten, but another choice of orbitals often changes a share by 10 to 60% of itself, and typically moves a centre by 0.1 eV, or by 0.3 for an early metal's d and 0.7 for a metal's p."}, "notes": ["Our DFT code projects the states on free atoms' orbitals, made orthogonal by Löwdin's method, and our own script averages over energy, so counts and shares are approximate.", "A shell's centre is the mean energy of the middle 80% of its filled states, over all its element's atoms, and its marks are the means around their 10% and 90% points. Its count includes its share of the bonds, so a formally empty shell has one too.", "What a shell has below the lowest energy that is counted, as in the 2s bands of N, O and F, is left out, so its count can be short.", "Energies are from the valence-band top, and states are counted down to −12 eV, or −17 for K 3p. A shell may have gaps between its marks, so its centre is a mean and needn't be a level. Weight in a distant band can pull a mark far out, and the centre too.", "The shares of the highest filled and the lowest empty state are means over any states that are degenerate with them. Those within 0.3 eV can differ, since a flatter band nearby can outweigh that state.", "These states are calculated without spin–orbit coupling, which would split Au 5d."], "caution": "Some of these results are doubtful; see the notes after them.", "structure": {"cell": {"a": 5.177}, "sites": [["K", "3c", 0, 0.5, 0.5], ["Au", "1a", 0, 0, 0], ["O", "1b", 0.5, 0.5, 0.5]], "relaxed_in": "r²SCAN+rVV10", "starting_structure": "a measured one from the Crystallography Open Database"}, "values": {"filled_shells": {"K 3p": {"electrons_per_atom": 6.0, "centre_eV": -13.79, "lower_mark_eV": -14.1, "upper_mark_eV": -13.2}, "Au 5d": {"electrons_per_atom": 9.9, "centre_eV": -3.39, "lower_mark_eV": -3.4, "upper_mark_eV": -3.3}, "O 2p": {"electrons_per_atom": 5.3, "centre_eV": -0.46, "lower_mark_eV": -0.8, "upper_mark_eV": -0.1}}, "shares_within_0.3_eV_of_the_valence_band_top_percent": {"O 2p": 92, "the rest": 8}, "shares_within_0.3_eV_of_the_conduction_band_bottom_percent": {"O 2p": 5, "the rest": 95}, "shares_of_the_highest_filled_state_percent": {"O 2p": 94, "the rest": 6}, "shares_of_the_lowest_empty_state_percent": {"the rest": 100}}, "ground_state": {"method": "r²SCAN+rVV10", "program": "our DFT code", "energy_above_hull_meV_per_atom": 31, "magnetic_order": "none"}, "notes_on_the_results": {"notes": ["The highest energy at which K 3p holds most of the states is −12.75 eV, and the next band begins 9.15 eV above that.", "The rest of the states lies in shells that aren't named, such as most elements' outer s, or in no orbital, as between the atoms. At the conduction-band bottom it is so large that the named shells are a poor description. Most metals' empty p shells aren't projected on, so their neighbours' counts and shares take in part of that weight.", "The remaining notes are on the crystal's structure and ground state.", "Learned potentials relaxed some other structures of this formula and put them higher, and DFT didn't calculate them, so one may still be lower.", "In our tests on compounds of Rh, Ir, Pd, Pt or Au with oxygen or a halogen, so narrow a gap in r²SCAN+rVV10 was typically 45 to 65% narrower than HSE06's, which may itself be too wide."]}, "run_times": {"this_property": ["Our DFT code, r²SCAN+rVV10 single point with density of states (5 atoms, 6×6×6 k-mesh, 11×11×11 k-mesh for the density of states): 13 s on 4 vCPUs (AMD EPYC)."]}}